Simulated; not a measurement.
{"formula": "KSmPdO3", "space_group": "C2/m", "property": "lattice thermal conductivity", "of": {"temperature_K": 600}, "method": {"name": "the phonons' Boltzmann equation with three-phonon, four-phonon and isotope scattering, and wave-like tunnelling between branches, on forces from r²SCAN", "program": "Our DFT code, phono3py 4.13 and FourPhonon 1.3, with our own scripts for the force constants", "known_error": "In our tests near 300 K, some in PBEsol, crystals that were too anharmonic for this method or had imaginary modes came out at 0.3 to 4 times the measured value."}, "notes": ["Wavevectors q are in the reciprocal axes of the conventional cell.", "Our tests of these vibrations against measurement had no crystal with a partly filled 4f shell in the core.", "The remaining notes are on the crystal's structure and ground state.", "Sm is calculated as trivalent, with its 4f electrons held in the core, so their moment and levels are left out. Its PAW file is pslibrary's, regenerated with an added f projector that was set by agreement with VASP.", "Sm's empty 4f level may really lie below the conduction band, and narrow the gap."], "caution": "Some of these results are doubtful; see the notes after them.", "values": {"conductivity_W_per_m_K": null}, "structure": {"cell": {"a": 13.119, "b": 3.922, "c": 7.361, "beta": 104.68}, "sites": [["K", "4i", 0.1433, 0, 0.0642], ["Sm", "4i", 0.1496, 0, 0.5774], ["Pd", "4i", 0.4933, 0, 0.7252], ["O", "4i", 0.0063, 0, 0.309], ["O", "4i", 0.3305, 0, 0.6325], ["O", "4i", 0.3474, 0, 0.2239]], "relaxed_in": "r²SCAN", "starting_structure": "a measured one from the Crystallography Open Database"}, "ground_state": {"method": "r²SCAN", "program": "our DFT code", "energy_above_hull_meV_per_atom": 0, "magnetic_order_without_4f_moments": "none"}, "notes_on_the_results": {"notes": ["The conductivity isn't settled, since at 600 K the calculated widths of its phonons are on average 9.0% of their frequencies, and we trust this perturbation theory only up to 8%. The fitted force constants give no imaginary phonon.", "The solution itself came to 2.10 W/(m K), as a mean over directions. That and the figures below may be far off, and count as no values. In our tests, crystals that were too anharmonic mostly came out at 0.4 to 0.9 times their measured conductivities, but CuI at 4 times. The force constants were fitted to the forces in 118 randomly displaced supercells, with Born charges found by perturbation theory in our DFT code with r²SCAN.", "By direction, the solution came to 2.76 W/(m K) along a, 2.65 along b and 0.95 along c, and its principal values are 0.90, 2.65 and 2.77. The lowest lies 4° from the normal to a and b.", "The heat capacity is 2.59 MJ/(m³ K). In displacements as large as classical thermal motion's, the cubic forces are 25% of the harmonic ones. The strongest bonds set that figure, which says little of a loosely held atom. Over all the modes, most of which carry little heat, the phonons' widths are on average 9.0% of their frequencies. Four-phonon collisions make 17% of the scattering of those that carry the heat.", "Half of the heat is carried by phonons below 53 cm⁻¹, and nine tenths below 268, in a spectrum that reaches 757 and whose widest gap runs from 425 to 483. Half is carried by free paths of over 15 nm, in modes that hold 0.63% of the heat capacity. Half is carried by phonons that are faster than 2.9 km/s, and half by those that live longer than 4.9 ps. These medians follow whichever modes still carry the heat, so more scattering can raise them. Those figures are of the mean over directions. In the worst one, half of the heat is carried by modes that hold 0.18% of the heat capacity, and the carriers' velocities have a median component that way of 1.7 km/s, and their lifetimes a median of 6.8 ps. In the best, those are 0.25%, 2.5 km/s and 5.6 ps.", "By frequency, in steps of 100 cm⁻¹ from zero, the shares of the heat are 75, 13, 3, 1, 1, 3 and 3%, with 3% above 700. By branch, counted from the lowest at each wavevector, the first 6 carry 15, 28, 29, 2, 2 and 1%, and the other 30 together 23%.", "These are the 8 modes with the largest shares of the heat on this mesh of 910 wavevectors, each with its number of equivalent wavevectors, its frequency, speed and lifetime, and their joint share: branch 2 at q = (1/5, 0, 0), ×2, 17 cm⁻¹, 3.2 km/s, 96 ps, 4.1%; branch 3 at q = (1/5, 1/13, 0), ×4, 50 cm⁻¹, 5.7 km/s, 11 ps, 3.5%; branch 3 at q = (1/5, 0, 0), ×2, 32 cm⁻¹, 6.0 km/s, 17 ps, 2.7%; branch 3 at q = (1/5, 0, −1/7), ×2, 32 cm⁻¹, 5.0 km/s, 17 ps, 2.3%; branch 3 at q = (0, 1/13, 0), ×2, 42 cm⁻¹, 6.1 km/s, 10 ps, 2.2%; branch 2 at q = (0, 1/13, 0), ×2, 21 cm⁻¹, 3.2 km/s, 36 ps, 2.2%; branch 3 at q = (1/5, 1/13, −1/7), ×4, 50 cm⁻¹, 5.4 km/s, 6.5 ps, 1.7%; branch 3 at q = (0, 1/13, 1/7), ×4, 45 cm⁻¹, 5.5 km/s, 6.0 ps, 1.7%. The modes nearest Γ also stand for the longer waves that the mesh misses, so their shares, and those of the lowest frequencies, depend on the mesh. The four-phonon rates are sampled at random, so the lifetime and share of a mode that is scattered mostly that way can be far off.", "It would be 24% higher without four-phonon scattering, the same with one isotope of each element, and the same by relaxation times. Tunnelling between modes gives 19% of it, or 0.40 W/(m K), which is left out of the shares of the heat above. Our own correction for the longest sound waves, which phono3py's mesh samples poorly, gives 10% of the conductivity. In grains of 100 nm, whose walls scatter every phonon, it is 1.73 W/(m K), or 82% as much. That includes 0.40 W/(m K) of tunnelling, which was calculated again with the walls' scattering added to the modes' widths. Of the heat in those grains, tunnelling aside, half is carried below 63 cm⁻¹ and nine tenths below 500, and the lowest three branches carry 65%. With tunnelling, the conductivity within such a grain is 2.17 W/(m K) along a, 2.27 along b and 0.80 along c. Tunnelling isn't calculated again for the mean values without four-phonon scattering and with one isotope of each element, but is held at 0.40 W/(m K).", "By the fitted force constants, the lowest optical mode at Γ is 83 cm⁻¹, moving the atoms mostly along b, with 68% of its kinetic energy on Sm, 14% on K and 12% on Pd; and the lowest mode of the waves that double the cell, at q = (0, 0, 1/2), is 35 cm⁻¹, moving the atoms mostly along b, with 57% of its kinetic energy on Sm, 29% on Pd and 13% on O. Under 40 cm⁻¹ the fit can be off by tens of cm⁻¹, and can hide a weak instability. A mode can be low because its atoms are heavy, so these shares needn't show which atom is held most loosely.", "At 600 K its phonons are strongly damped. Heat then also shifts their frequencies, which is left out, and can change the value by a third or more. The 4f levels of Sm, which scatter phonons and hold heat in a real crystal, are left out.", "A separate calculation of its harmonic spectrum, by frozen waves, found no imaginary mode at its own wavevectors.", "The remaining notes are on the crystal's structure and ground state.", "In our tests on compounds of Rh, Ir, Pd, Pt or Au with oxygen or a halogen, so narrow a gap in r²SCAN was typically 45 to 65% narrower than HSE06's, which may itself be too wide."]}, "run_times": {"this_property": ["Drawing of randomly displaced supercells: 2 s on 4 vCPUs (AMD EPYC).", "Our DFT code, r²SCAN single point, 100 runs: from 9 s (48 atoms, 2×2×2 k-mesh) to 38 s (60 atoms, 3×3×3 k-mesh) on 16 vCPUs (AMD EPYC), summing to 23 min.", "Our DFT code, r²SCAN single point, 22 runs (36 atoms): from 22 s (2×2×2 k-mesh) to 34 s (12 k-points) on 4 vCPUs (AMD EPYC), summing to 9.7 min.", "Our DFT code, r²SCAN DFPT permittivity and Born charges with their ground state (12 atoms, 128 k-points, 864-point k-mesh for the field's response in a reduced basis, 1,008-point k-mesh for the sum of the electric susceptibility): 7.2 min on 16 vCPUs (AMD EPYC).", "phono3py and FourPhonon, phonon Boltzmann transport with three-phonon scattering and randomly sampled four-phonon processes, after a fit of force constants to given forces (12 atoms, 910 three-phonon q-points): 7.6 min on 16 vCPUs (AMD EPYC).", "Together these used 11 vCPU-hours."]}}